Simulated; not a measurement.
{"formula": "GaPO4", "space_group": "C222_1", "property": "quasiparticle band gap", "method": {"name": "G₀W₀ from r²SCAN, without phonons or spin–orbit coupling, but for the values that name the coupling", "program": "dft", "known_error": "In our tests on 11 crystals to which it gave over 7 eV, G₀W₀ from r²SCAN missed the measured band gap by 0.45 eV on average and by up to 0.9, and was too wide in all five oxides and too narrow in three of four fluorides."}, "notes": ["For the gap with spin–orbit coupling, each band edge is moved as the coupling moves it in r²SCAN.", "Excitons absorb light below this gap: by some tens of meV in a covalent semiconductor, by up to several tenths of an eV in an oxide, and by 1 to 4 eV where molecular ions or separate groups, such as NO₂⁻ or VO₄³⁻, hold them.", "The DFT code gives the quasiparticle levels, and our own scripts extrapolate them in plane waves and k-points and interpolate them onto a denser mesh of k-points.", "Coordinates of k are in the reciprocal axes of the conventional cell.", "The remaining notes are on the crystal's structure and ground state.", "A real form can lie above another if it is made at high pressure or temperature. DFT can also misrank two forms, as r²SCAN puts rutile above anatase, and hcp Co above bcc."], "caution": "Some of these results are doubtful; see the notes after them.", "structure": {"cell": {"a": 6.963, "b": 6.986, "c": 6.887}, "sites": [["Ga", "4a", 0.1842, 0, 0], ["P", "4b", 0, 0.3198, 0.25], ["O", "8c", 0.0272, 0.1984, 0.0664], ["O", "8c", 0.1773, 0.4463, 0.2827]], "relaxed_in": "r²SCAN", "starting_structure": "a measured one from the Crystallography Open Database"}, "values": {"band_gap_eV": 8.38, "gap_type": "direct, or nearly so", "valence_top_at": "Γ", "conduction_bottom_at": "Γ", "least_direct_gap_eV": 8.38, "numerical_error_eV": 0.09, "quasiparticle_weight_at_valence_top": 0.81, "quasiparticle_weight_at_conduction_bottom": 0.87, "gap_between_the_same_states_in_r²SCAN_eV": 5.36, "gap_between_the_same_states_with_bare_exchange_eV": 15.5, "band_gap_with_spin_orbit_eV": 8.38, "least_direct_gap_with_spin_orbit_eV": 8.38}, "measured": ["Measured on GaPO4 (P3121): band gap 7.1 eV."], "ground_state": {"method": "r²SCAN", "program": "dft", "energy_above_hull_meV_per_atom": 8, "band_gap_eV": 5.36, "magnetic_order": "none"}, "notes_on_the_results": {"notes": ["Other k-points, in another valley or along a flat band, lie so near an edge in energy that whether the gap is direct is too close to tell. Taken at face value, the valence band is 0.02 eV lower at the zone-boundary point k = (0, 1, 0.5) than at Γ.", "On 32 k-points, with the screening and the empty bands cut off at 100 eV, G₀W₀'s gap is an unconverged 7.87 eV. Extrapolating the mesh, from 16 and 32 points, changes that by −0.01 eV. Extrapolating the basis, by runs with harder PAW files and cutoffs of up to 260 eV on a coarser mesh, and by a remainder that is fitted to higher cutoffs in small cells, changes it by +0.52 eV. The numerical error is about ±0.09 eV, mostly from the basis.", "Leaving out phonons usually makes so wide a gap wider than the real one, but G₀W₀ itself can fall short here, and the two errors then partly cancel: against measured gaps with the phonons' narrowing removed, G₀W₀ from r²SCAN was 0.3 eV too narrow in MgO and 0.9 in LiF.", "Spin–orbit coupling changes r²SCAN's gap by under 0.02 eV.", "The remaining notes are on the crystal's structure and ground state.", "The crystal lies 8 meV per atom above another structure of this formula, a measured one (COD 1518035) in space group P3_121."]}, "run_times": {"this_property": ["G₀W₀@r²SCAN quasiparticle energies with their ground state, 6 runs (12 atoms): from 9 s (4 k-points, 422 bands, 100 eV screening cutoff) to 59 s (4 k-points, 1,644 bands, 260 eV screening cutoff) on 4 vCPUs (AMD EPYC), summing to 2.9 min.", "r²SCAN single point with band energies (12 atoms, 72 k-points, bands at 8 k-points): 5 s on 4 vCPUs (AMD EPYC 9R45).", "r²SCAN+SOC single point with band energies (12 atoms, 72 k-points, with a search for the band edges over many further k-points): 27 s on 4 vCPUs (Intel Xeon 6975P-C).", "Together these used 14 vCPU-minutes."]}}